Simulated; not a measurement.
{"formula": "TiTaMn4", "space_group": "F-43m", "property": "Bader charges", "method": {"name": "r²SCAN, with Bader's analysis of the density", "program": "our DFT code", "known_error": "In our tests on over 100 crystals, our DFT code's and VASP's mean charges of an element differed by 0.01 e in the median, and by about 0.3 e at most, in perchlorates, where our DFT code's match a calculation with all the electrons."}, "notes": ["A Bader charge is not an oxidation state: in a salt it's usually smaller, and in an alloy it also counts how the atoms share the space.", "Our own script averages the atoms' charges, and gives any maximum of the density on a bond between two like atoms of a non-metal or metalloid to those atoms.", "Electrons between the atoms, as in an electride, count as an atom's unless the density has a maximum there.", "The values leave out spin–orbit coupling.", "The remaining notes are on the crystal's structure and ground state.", "r²SCAN can give a metal moments that are too large, or that the real one lacks, and can choose the wrong order."], "caution": "The crystal's structure or ground state is in some doubt; see the notes after the results.", "structure": {"cell": {"a": 6.881}, "sites": [["Ti", "4a", 0, 0, 0], ["Ta", "4c", 0.25, 0.25, 0.25], ["Mn", "16e", 0.6254, 0.6254, 0.6254]], "relaxed_in": "r²SCAN", "starting_structure": "a calculated one from the Alexandria database"}, "values": {"mean_charges_e": {"Ti": 1.32, "Ta": 0.58, "Mn": -0.48}, "mean_basin_volumes_Å3": {"Ti": 10.3, "Ta": 16.7, "Mn": 13.6}}, "ground_state": {"method": "r²SCAN", "program": "our DFT code", "energy_above_hull_meV_per_atom": 46, "magnetic_order": "antiferromagnetic"}, "notes_on_the_results": {"notes": ["The remaining notes are on the crystal's structure and ground state.", "In its magnetic order, a distortion strains the crystal by up to 1.0% and shifts atoms by up to 0.03 Å, which is averaged out in the structure that is given."]}, "run_times": {"this_property": ["Our DFT code, r²SCAN single point with Bader charges (12 atoms, 500 k-points, spin-polarised): 35 s on 16 vCPUs (AMD EPYC)."]}}